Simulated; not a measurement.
{"formula": "Tm(NO3)3", "space_group": "P2_1/c", "property": "effective masses", "method": {"name": "r²SCAN+rVV10 without spin–orbit coupling or phonons, as the bare bands' conductivity masses, averaged over each edge's carriers at 300 K", "program": "Our DFT code and BoltzTraP2 26.3.1"}, "notes": ["The layers lie in the bc plane.", "A carrier's mass is the harmonic mean over directions.", "The distance to the next band is the least at one k-point, among the states within 0.1 eV of the edge.", "A density-of-states mass gives the effective density of states at 300 K, and can lie under the conductivity mass where a band isn't parabolic.", "Real 4f levels, which are left out, can lie within the gap, and then take the place of a band edge.", "The remaining notes are on the crystal's structure and ground state.", "Tm is calculated as trivalent, with its 4f electrons held in the core, so their moment and levels are left out. Its PAW file is pslibrary's, regenerated with an added f projector that was set by agreement with VASP.", "Tm's empty 4f level may really lie below the conduction band, and narrow the gap.", "The gap in r²SCAN+rVV10 is usually too narrow, unless a real 4f level lies inside it."], "caution": "Some of these results are doubtful; see the notes after them.", "structure": {"cell": {"a": 10.823, "b": 6.004, "c": 9.417, "beta": 92.86}, "sites": [["Tm", "4e", 0.2362, 0.1784, 0.211], ["N", "4e", 0.0093, 0.1121, 0.6731], ["N", "4e", 0.2875, 0.73, 0.1965], ["N", "4e", 0.3842, 0.2158, 0.9705], ["O", "4e", 0.0496, 0.2591, 0.0813], ["O", "4e", 0.0804, 0.0687, 0.7796], ["O", "4e", 0.096, 0.5331, 0.8413], ["O", "4e", 0.22, 0.6768, 0.6014], ["O", "4e", 0.2649, 0.2339, 0.9547], ["O", "4e", 0.3132, 0.5291, 0.1893], ["O", "4e", 0.33, 0.6538, 0.7975], ["O", "4e", 0.4252, 0.1526, 0.0892], ["O", "4e", 0.4463, 0.2375, 0.3703]], "relaxed_in": "r²SCAN+rVV10", "starting_structure": "a calculated one from the Materials Project"}, "values": {"electron_mass_mₑ": 4.2, "electron_masses_by_direction_mₑ": {"along b": 2.6, "along c": 3.2, "normal to the bc plane": 35}, "electron_mass_within_layers_mₑ": 2.9, "electron_density_of_states_mass_mₑ": 3.9, "effective_density_of_conduction_states_at_300_K_per_cm3": 1.9e+20, "conduction_bottom_at": "Γ", "distance_to_the_next_conduction_band_eV": 0.06, "hole_mass_mₑ": 10, "hole_masses_by_direction_mₑ": {"at 3° from c": 5.9, "along b": 12, "at 3° from the normal to the bc plane": 23}, "hole_mass_within_layers_mₑ": 8.0, "hole_density_of_states_mass_mₑ": 8.4, "effective_density_of_valence_states_at_300_K_per_cm3": 6.1e+20, "valence_top_at": "Γ", "distance_to_the_next_valence_band_eV": 0.0}, "ground_state": {"method": "r²SCAN+rVV10", "program": "our DFT code", "energy_above_hull_meV_per_atom": 0, "magnetic_order_without_4f_moments": "none"}, "notes_on_the_results": {"on_the_method": {"known_error": "We have no test on bands as narrow as its electrons' and holes', whose masses depend strongly on the functional, and whose real carriers often hop as small polarons."}}, "run_times": {"this_property": ["Our DFT code, r²SCAN+rVV10 single point with band energies, 5 runs (52 atoms, 18 k-points): from 19 s (bands at 30 k-points) to 84 s (bands at 320 k-points) on 16 vCPUs (AMD EPYC), summing to 4.7 min.", "BoltzTraP2, band interpolation and Boltzmann transport (52 atoms, 18 bands, 283 irreducible k-points): 7 s on 4 vCPUs (AMD EPYC).", "Together these used 76 vCPU-minutes."]}}